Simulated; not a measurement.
{"formula": "Ag3AsSe3", "space_group": "R3c", "property": "quasiparticle band gap", "method": {"name": "G₀W₀ from r²SCAN with the DFT code's correction for the incomplete basis, without phonons or spin–orbit coupling, but for the values that name the coupling", "program": "The DFT code, with the basis correction from", "known_error": "In our tests on 29 compounds of Ag, G₀W₀ from r²SCAN with the basis correction and the self-energy's diagonal alone missed 16 measured band gaps by 0.2 eV on average (by 7% in the median) and by 0.4 at worst, and was too wide in 4 and too narrow in 12. It lay from 0.27 eV below to 0.70 eV above the 13 measured optical gaps, which excitons can lower, and differed from them by 9% in the median. Spin–orbit coupling was included in those tests."}, "notes": ["For the gap with spin–orbit coupling, each band edge is moved as the coupling moves it in r²SCAN.", "Coordinates of k are in the reciprocal axes of the conventional cell.", "The remaining notes are on the crystal's structure and ground state.", "A real form can lie above another if it is made at high pressure or temperature. DFT can also misrank two forms, as r²SCAN puts rutile above anatase, and hcp Co above bcc."], "caution": "The crystal's structure or ground state is in some doubt; see the notes after the results.", "structure": {"cell": {"a": 11.389, "c": 8.957}, "sites": [["Ag", "18b", 0.0306, 0.4071, 0], ["As", "6a", 0, 0, 0.1219], ["Se", "18b", 0.2132, 0.4517, 0.6569]], "relaxed_in": "r²SCAN", "starting_structure": "a measured one from the Crystallography Open Database"}, "values": {"band_gap_eV": 1.73, "gap_type": "indirect", "valence_top_at": "Γ", "conduction_bottom_at": "near k = (0, 0, 0.64)", "least_direct_gap_eV": 2.14, "least_direct_gap_at": "near k = (0, 0, 0.18)", "numerical_error_eV": 0.25, "quasiparticle_weight_at_valence_top": 0.77, "quasiparticle_weight_at_conduction_bottom": 0.78, "gap_between_the_same_states_in_r²SCAN_eV": 1.02, "gap_between_the_same_states_with_bare_exchange_eV": 6.6, "band_gap_with_spin_orbit_eV": 1.73, "least_direct_gap_with_spin_orbit_eV": 2.14}, "ground_state": {"method": "r²SCAN", "program": "dft", "energy_above_hull_meV_per_atom": 18, "band_gap_eV": 1.02, "magnetic_order": "none"}, "notes_on_the_results": {"notes": ["On 16 k-points, with the screening and the empty bands cut off at 100 eV, G₀W₀'s gap is an unconverged 1.49 eV between the final edge states. Extrapolating the mesh, from 8 and 16 points, changes that by +0.02 eV. The DFT code's own correction for the incomplete basis, taken from two further runs on that finer mesh, one without it and one with it and with the program's own choice of bands and screening cutoff, changes it by +0.21 eV. An edge lies between the mesh's points, where the correction is interpolated. The numerical error is about ±0.25 eV, mostly from the basis. The basis's share of that error isn't measured for this crystal, but is taken as 40% of the correction, and at least 0.25 eV.", "The compact d levels of Ag converge very slowly with the basis in GW, so where they form a band edge, the gap rests on the DFT code's correction for that basis, and may be off by a few tenths of an eV.", "Spin–orbit coupling changes r²SCAN's gap by under 0.02 eV.", "As is usual, this G₀W₀ takes only the self-energy's diagonal, and linearises the quasiparticle equation. The weights Z are from the runs without the basis correction.", "The DFT code gives the quasiparticle levels and their correction for the basis, and our own scripts extrapolate them in k-points and interpolate them onto a denser mesh of k-points.", "The remaining notes are on the crystal's structure and ground state.", "The crystal lies 18 meV per atom above another structure of this formula, in space group Pnma."]}, "run_times": {"this_property": ["G₀W₀@r²SCAN quasiparticle energies with their ground state (14 atoms, 2×2×2 k-mesh, 882 bands, 100 eV screening cutoff): 35 s on 4 vCPUs (AMD EPYC).", "G₀W₀@r²SCAN quasiparticle energies with their ground state (14 atoms, 16 k-points, 882 bands, 100 eV screening cutoff): 24 s on 16 vCPUs (AMD EPYC).", "r²SCAN single point with band energies, 2 runs (14 atoms, 28 k-points): 16 s (bands at 2 k-points) and 16 s (bands at 3 k-points) on 4 vCPUs (AMD EPYC).", "G₀W₀@r²SCAN quasiparticle energies without the basis correction, with their ground state (14 atoms, 16 k-points, 882 bands, 100 eV screening cutoff): 1.9 min on 4 vCPUs (Intel Xeon).", "G₀W₀@r²SCAN quasiparticle energies with the basis correction, with their ground state (14 atoms, 16 k-points, 577 bands, 101 eV screening cutoff): 3.0 min on 4 vCPUs (Intel Xeon).", "r²SCAN+SOC single point with band energies (14 atoms, 28 k-points, with a search for the band edges over many further k-points): 35 s on 16 vCPUs (AMD EPYC).", "Together these used 40 vCPU-minutes."]}}